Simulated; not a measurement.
{"material": "amorphous SiO₂/largely crystalline HfO₂ with an oxide layer of 50% Mg and 50% Nb", "family": "dipole layers between amorphous silica and largely crystalline hafnia", "design": {"dopant": "Nb", "codopant": "Mg", "share": 50}, "added_cations_1e14_per_cm2": {"Mg": 3.63, "Nb": 3.63}, "method": "Learned potentials made this structure. NEP89 quenched the two films, and PET-MAD relaxed them, and then, with every mass set to 25 u, melted the middle of the stack at 5000 K, held it at 3200 K for 4.5 ps, cooled it to 1400 K in 9 ps and then to 100 K, and relaxed it. r²SCAN at 500 eV (PAW, Γ point, dipole correction) then relaxed it for up to 12 steps, towards 0.12 eV/Å. Atoms tagged 0 stayed where the potentials put them, and those tagged 2 moved as one body. The undoped stacks' and crystalline oxides' values were calculated beforehand in the DFT code, with the same PAW files. A threshold shift is the vacuum step of a blank, which is the same stack with a layer of HfO₂, less this stack's.", "check_against_measurements": "This method missed its check: for six elements, differences between mean shifts were 0.32 V off, where 0.25 was allowed and predicting no change gives 0.44. That supports a large change's direction, and not its size. The other quantities are unchecked. No measured shift was compared for Nb.", "limits": "There is no silicon channel, gate metal or fixed charge, and the layer was put at the interface by hand. The potentials have no explicit long-range electrostatics. PET-MAD's energies favour large dipoles more than r²SCAN's do, so it probably exaggerates differences between layers. The slab's free faces can set its gap. The melt's height is fixed by an assumed volume for each oxide, which the added thickness mostly repeats.", "note": "This is one small glass. Its step scatters from glass to glass by 0.6 to 1.2 V, depending on the layer, so only the mean of many is a prediction. A state's shares are as the DFT code divides it among the atoms, and another division would give other shares.", "zero_of_the_shifts": "The blank only adds HfO₂ to HfO₂, which should shift nothing, yet its vacuum step lies 0.26 ± 0.05 V from that of the stack with no layer, for an unknown cause. So the zero of these shifts is unsure by about that much, and those from the blank were mostly more negative than the measured ones. This layer's mean shift is negative from the blank and positive from the stack with no layer, so the calculation doesn't show which way it moves a threshold.", "threshold_shift_of_all_cells_V": {"mean": -0.062, "standard_error": 0.082, "cells": 128, "mean_from_the_stack_with_no_layer": 0.203}, "r2SCAN": {"vacuum_step_hafnia_less_silica_eV": -3.385, "slab_gap_eV": 1.325, "highest_filled_state_shares": {"O": 0.94, "Si": 0.04, "Hf": 0.0, "Nb": 0.0, "Mg": 0.02}, "lowest_empty_state_shares": {"O": 0.34, "Si": 0.01, "Hf": 0.11, "Nb": 0.54, "Mg": 0.0}, "threshold_shift_V": 1.766, "largest_force_left_eV_per_angstrom": 0.119, "dopants": {"Mg": {"effective_coordination_number": 3.0, "oxygen_bond_angstrom": 1.955, "share_of_its_oxygens_on_Si": 0.92, "share_of_its_oxygens_on_Hf": 0.38}, "Nb": {"effective_coordination_number": 4.58, "oxygen_bond_angstrom": 1.921, "share_of_its_oxygens_on_Si": 0.38, "share_of_its_oxygens_on_Hf": 0.76}}, "Si_O_Si_bridges": 38, "oxygens_on_one_Si": 20, "O_O_bonds": 0}, "structure_from_the_learned_potentials": {"cell_angstrom": [10.5, 10.5, 29.0], "elements": "O O O O O O Si Si O Si Si O Si Si O O O Si O O O O O Si O Si O O O O O O Si O O Si Si Si O Si O O O O Si O O O Si O O Si Si Si O Si O O O Si O Si O O O Si O O O Si O O O Hf O Hf O O Hf O O O O O Hf Hf O O O O O O Hf O Hf O O O O Hf O O O O O O Hf Hf Hf Hf O O Hf O O O Hf Hf O O O Hf O O O Hf Hf Hf O Hf O O O Hf Hf O O Hf O O O O O Hf Nb Nb O Mg O O O Nb O Mg O O O Mg O O O O O Mg O Nb", "tags": "0100101101011100000011111000011001011101100101010000111000100011111111112112211222121222121121121111222111121211222221222121222221211211121121111111111111111111111111", "positions_angstrom": [[6.141, 8.973, 7.394], [8.318, 9.026, 12.974], [9.391, 1.949, 9.154], [10.166, 5.298, 6.348], [0.951, 7.6, 9.88], [6.963, 2.756, 8.506], [8.357, 3.197, 9.246], [2.326, 6.655, 13.026], [1.742, 6.793, 5.576], [4.241, 10.308, 10.532], [8.683, 5.002, 6.954], [8.669, 0.365, 11.226], [6.032, 2.809, 13.852], [1.921, 9.681, 12.359], [5.403, 3.307, 6.549], [3.148, 7.397, 7.753], [1.824, 9.548, 8.077], [3.17, 6.574, 6.348], [3.683, 3.306, 8.526], [4.172, 9.455, 9.143], [4.924, 1.223, 10.361], [6.74, 2.165, 12.643], [9.78, 5.768, 10.673], [3.052, 3.861, 9.974], [4.825, 7.092, 10.483], [0.199, 6.823, 6.098], [8.494, 9.266, 6.67], [4.538, 7.1, 5.62], [6.724, 8.22, 5.099], [1.398, 0.646, 15.96], [3.928, 10.417, 15.876], [7.877, 6.436, 6.733], [0.592, 8.653, 8.664], [2.437, 2.869, 11.035], [10.077, 9.801, 9.147], [9.045, 0.419, 9.615], [0.884, 6.034, 10.408], [7.483, 8.3, 14.147], [7.638, 0.006, 8.908], [8.376, 5.123, 11.209], [4.769, 8.546, 18.362], [3.407, 5.007, 6.6], [8.854, 4.558, 8.527], [1.816, 4.99, 9.567], [5.357, 8.448, 6.037], [8.435, 5.241, 12.85], [4.016, 9.436, 6.379], [2.419, 10.443, 13.736], [8.147, 7.855, 5.888], [7.968, 3.675, 6.268], [6.979, 1.038, 6.561], [7.304, 10.127, 7.382], [1.551, 2.284, 15.667], [5.388, 5.698, 10.048], [5.203, 9.635, 11.706], [4.506, 4.257, 7.515], [0.11, 7.644, 7.5], [5.345, 5.358, 8.429], [6.721, 9.464, 15.014], [3.329, 9.028, 7.827], [9.567, 7.525, 5.12], [6.842, 2.643, 6.896], [8.327, 3.543, 10.813], [0.31, 9.751, 12.302], [2.668, 10.376, 11.134], [9.315, 10.314, 12.693], [4.385, 4.56, 10.677], [2.548, 8.199, 12.562], [6.976, 5.678, 10.604], [2.429, 10.047, 15.31], [1.543, 5.897, 11.892], [9.297, 0.845, 13.882], [10.342, 3.661, 23.9], [2.961, 9.085, 18.928], [9.647, 0.4, 19.769], [10.34, 10.351, 22.374], [5.09, 9.233, 22.087], [1.458, 6.527, 14.379], [5.226, 7.03, 19.839], [5.09, 6.511, 21.888], [5.091, 3.981, 22.078], [6.838, 3.662, 23.897], [1.485, 4.761, 18.239], [8.59, 9.236, 22.081], [5.101, 1.325, 19.693], [6.84, 5.1, 22.368], [10.342, 6.467, 23.839], [10.338, 1.218, 23.851], [6.641, 5.56, 16.195], [1.589, 9.231, 22.082], [8.226, 3.035, 17.981], [9.651, 8.168, 19.323], [1.589, 7.759, 23.471], [3.243, 7.689, 20.275], [9.972, 4.26, 17.603], [8.591, 3.986, 22.085], [3.261, 5.529, 16.233], [8.488, 7.239, 14.927], [6.521, 2.871, 19.773], [4.955, 6.0, 15.067], [5.098, 1.26, 21.89], [8.59, 6.514, 21.885], [3.337, 8.907, 23.901], [7.064, 0.338, 20.079], [4.802, 7.798, 15.881], [7.246, 8.749, 17.42], [3.456, 4.183, 18.199], [1.59, 2.512, 23.476], [8.595, 6.601, 19.843], [5.089, 7.76, 23.474], [1.86, 7.454, 18.151], [8.477, 5.556, 18.142], [10.342, 5.098, 22.368], [3.341, 6.465, 23.843], [1.594, 6.508, 21.885], [10.338, 8.908, 23.898], [3.34, 10.345, 22.373], [4.772, 1.866, 16.162], [6.839, 6.468, 23.842], [6.84, 8.909, 23.9], [8.591, 1.266, 21.89], [8.258, 9.505, 18.966], [1.592, 3.979, 22.081], [3.681, 10.434, 20.222], [3.341, 3.659, 23.898], [3.341, 5.097, 22.368], [8.589, 7.764, 23.47], [5.092, 2.514, 23.472], [3.343, 1.217, 23.842], [8.394, 2.107, 19.929], [1.586, 1.259, 21.893], [6.818, 5.45, 20.178], [1.507, 10.422, 18.513], [6.84, 10.352, 22.375], [6.715, 4.458, 18.223], [1.986, 8.609, 15.828], [4.977, 5.659, 18.422], [8.59, 2.513, 23.477], [3.853, 6.221, 13.372], [10.299, 5.457, 20.233], [6.844, 1.219, 23.85], [8.911, 4.096, 15.542], [9.168, 0.209, 17.336], [1.659, 6.234, 19.778], [5.683, 9.246, 16.631], [0.139, 1.024, 18.087], [5.502, 0.615, 17.687], [8.645, 1.962, 15.272], [10.32, 2.678, 19.137], [0.066, 5.953, 16.536], [3.689, 2.557, 19.242], [1.691, 6.679, 16.248], [4.435, 2.459, 14.141], [6.461, 0.76, 11.421], [7.03, 8.019, 19.905], [6.625, 2.129, 15.281], [1.567, 2.778, 14.202], [4.983, 7.774, 12.2], [3.222, 5.102, 20.174], [0.184, 2.565, 16.585], [6.31, 7.226, 13.697], [5.214, 3.466, 17.238], [2.852, 2.695, 16.595], [2.844, 2.42, 12.792], [6.162, 4.455, 14.039], [7.956, 5.413, 14.676]]}, "structure_after_r2SCAN": {"cell_angstrom": [10.5, 10.5, 29.0], "elements": "O O O O O O Si Si O Si Si O Si Si O O O Si O O O O O Si O Si O O O O O O Si O O Si Si Si O Si O O O O Si O O O Si O O Si Si Si O Si O O O Si O Si O O O Si O O O Si O O O Hf O Hf O O Hf O O O O O Hf Hf O O O O O O Hf O Hf O O O O Hf O O O O O O Hf Hf Hf Hf O O Hf O O O Hf Hf O O O Hf O O O Hf Hf Hf O Hf O O O Hf Hf O O Hf O O O O O Hf Nb Nb O Mg O O O Nb O Mg O O O Mg O O O O O Mg O Nb", "tags": "0100101101011100000011111000011001011101100101010000111000100011111111112112211222121222121121121111222111121211222221222121222221211211121121111111111111111111111111", "positions_angstrom": [[6.141, 8.973, 7.394], [8.324, 9.178, 12.915], [9.391, 1.949, 9.154], [10.166, 5.298, 6.348], [0.963, 7.641, 9.894], [6.963, 2.756, 8.506], [8.359, 3.196, 9.236], [2.285, 6.884, 12.973], [1.742, 6.793, 5.576], [4.23, 10.426, 10.441], [8.683, 5.002, 6.954], [8.626, 0.487, 11.191], [5.93, 3.057, 13.772], [1.902, 9.906, 12.249], [5.403, 3.307, 6.549], [3.148, 7.397, 7.753], [1.824, 9.548, 8.077], [3.17, 6.574, 6.348], [3.683, 3.306, 8.526], [4.172, 9.455, 9.143], [4.934, 1.316, 10.208], [6.652, 2.357, 12.603], [9.803, 5.792, 10.63], [3.063, 3.884, 9.958], [4.812, 7.113, 10.457], [0.199, 6.823, 6.098], [8.494, 9.266, 6.67], [4.538, 7.1, 5.62], [6.724, 8.22, 5.099], [1.348, 1.021, 15.83], [3.858, 10.768, 15.774], [7.877, 6.436, 6.733], [0.592, 8.653, 8.664], [2.408, 2.907, 11.008], [10.077, 9.801, 9.147], [9.043, 0.426, 9.589], [0.907, 6.075, 10.394], [7.435, 8.509, 14.067], [7.638, 0.006, 8.908], [8.383, 5.174, 11.132], [4.671, 8.933, 18.22], [3.407, 5.007, 6.6], [8.854, 4.558, 8.527], [1.855, 5.045, 9.574], [5.357, 8.448, 6.037], [8.423, 5.391, 12.78], [4.016, 9.436, 6.379], [2.385, 10.776, 13.588], [8.147, 7.855, 5.888], [7.968, 3.675, 6.268], [6.979, 1.038, 6.561], [7.304, 10.127, 7.382], [1.492, 2.662, 15.624], [5.376, 5.718, 10.034], [5.161, 9.79, 11.671], [4.506, 4.257, 7.515], [0.11, 7.644, 7.5], [5.345, 5.358, 8.429], [6.65, 9.7, 14.871], [3.329, 9.028, 7.827], [9.567, 7.525, 5.12], [6.842, 2.643, 6.896], [8.339, 3.578, 10.805], [0.29, 9.952, 12.246], [2.642, 10.507, 10.988], [9.292, 10.483, 12.637], [4.395, 4.568, 10.691], [2.496, 8.424, 12.526], [6.976, 5.719, 10.561], [2.357, 10.414, 15.172], [1.538, 6.016, 11.9], [9.252, 1.014, 13.829], [10.241, 4.198, 23.809], [2.9, 9.566, 18.804], [9.55, 0.867, 19.718], [10.24, 10.888, 22.283], [4.99, 9.77, 21.996], [1.408, 6.828, 14.331], [5.105, 7.483, 19.725], [4.989, 7.048, 21.797], [4.99, 4.518, 21.987], [6.738, 4.199, 23.806], [1.39, 5.236, 18.182], [8.49, 9.774, 21.99], [4.995, 1.81, 19.598], [6.74, 5.637, 22.277], [10.242, 7.004, 23.748], [10.238, 1.755, 23.76], [6.587, 5.841, 16.129], [1.489, 9.768, 21.992], [8.11, 3.471, 17.894], [9.522, 8.658, 19.218], [1.489, 8.296, 23.38], [3.138, 8.205, 20.178], [9.861, 4.674, 17.494], [8.491, 4.523, 21.994], [3.171, 5.906, 16.188], [8.425, 7.462, 14.874], [6.422, 3.357, 19.708], [4.892, 6.269, 15.022], [4.998, 1.797, 21.799], [8.49, 7.051, 21.794], [3.237, 9.444, 23.811], [6.962, 0.828, 20.014], [4.754, 8.098, 15.783], [7.136, 9.253, 17.318], [3.357, 4.636, 18.126], [1.49, 3.049, 23.385], [8.487, 7.079, 19.737], [4.989, 8.298, 23.383], [1.754, 7.934, 18.057], [8.402, 5.988, 18.073], [10.242, 5.635, 22.277], [3.24, 7.002, 23.752], [1.494, 7.046, 21.794], [10.238, 9.446, 23.807], [3.24, 10.883, 22.282], [4.683, 2.256, 16.128], [6.739, 7.005, 23.751], [6.74, 9.447, 23.809], [8.491, 1.803, 21.799], [8.127, 9.984, 18.877], [1.492, 4.516, 21.99], [3.601, 10.905, 20.128], [3.241, 4.196, 23.808], [3.241, 5.634, 22.278], [8.489, 8.301, 23.379], [4.991, 3.051, 23.381], [3.242, 1.754, 23.752], [8.282, 2.598, 19.844], [1.486, 1.796, 21.802], [6.715, 5.946, 20.098], [1.427, 10.903, 18.45], [6.74, 10.889, 22.284], [6.622, 4.91, 18.113], [1.911, 8.979, 15.693], [4.888, 6.098, 18.317], [8.49, 3.05, 23.386], [3.807, 6.45, 13.344], [10.206, 5.99, 20.176], [6.744, 1.756, 23.76], [8.856, 4.344, 15.463], [9.061, 0.685, 17.278], [1.558, 6.734, 19.678], [5.565, 9.611, 16.462], [0.031, 1.48, 18.058], [5.339, 1.022, 17.654], [8.517, 2.191, 15.106], [10.189, 3.169, 19.103], [-0.041, 6.353, 16.445], [3.574, 3.051, 19.224], [1.601, 7.065, 16.177], [4.332, 2.776, 14.096], [6.413, 0.938, 11.354], [6.906, 8.493, 19.79], [6.524, 2.396, 15.223], [1.47, 3.2, 14.174], [4.982, 7.923, 12.094], [3.158, 5.645, 20.092], [0.183, 2.965, 16.601], [6.286, 7.405, 13.639], [5.118, 3.871, 17.175], [2.784, 3.072, 16.553], [2.726, 2.667, 12.814], [6.116, 4.698, 13.979], [7.901, 5.647, 14.557]]}, "run_times": ["melt and quench of 2 cells with the learned potential PET-MAD, 64 runs (166 atoms): 3,460 to 5,289 s each on 4 vCPUs (AMD EPYC).", "r²SCAN relaxation, 128 runs (166 atoms): 103 to 1,461 s each on 16 vCPUs (AMD EPYC, Intel Xeon).", "HSE06 single point, 4 runs (166 atoms): 423 to 511 s each on 16 vCPUs (AMD EPYC)."]}